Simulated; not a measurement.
{"formula": "LiAlGe", "space_group": "F-43m", "property": "elastic stiffness", "method": {"name": "r²SCAN, from the stresses under strains of about 1% with the atoms relaxed, at 0 K", "program": "dft", "known_error": "In our tests of r²SCAN on semiconductors and insulators without moments, the bulk modulus was typically 6% from the measured one (167 crystals), and the shear modulus 4%, mostly too high (57)."}, "notes": ["The constants are the independent ones, in Voigt's notation.", "The first three moduli are a polycrystal's, as Hill's means of Reuss's and Voigt's bounds, and they give the sound speeds and the Debye temperature. The hydrostatic bulk modulus is a single crystal's, in the limit of zero pressure. The minimum conductivity is Cahill's estimate of what vibrations alone would carry in the same solid fully disordered, at high temperature, and isn't the crystal's.", "An elastically stable crystal can still have unstable vibrations."], "caution": "The crystal's structure or ground state is in some doubt; see the notes after the results.", "values": {"bulk_modulus_GPa": 62.4, "shear_modulus_GPa": 58.7, "young_modulus_GPa": 134, "poisson_ratio": 0.14, "elastically_stable": true, "elastic_constants_GPa": {"C11": 133, "C12": 27.2, "C44": 62.9}, "density_g_per_cm3": 3.33, "hydrostatic_bulk_modulus_GPa": 62.4, "bulk_modulus_bounds_GPa": [62.4, 62.4], "shear_modulus_bounds_GPa": [58.5, 58.9], "universal_anisotropy_index": 0.03, "bulk_over_shear_modulus": 1.06, "young_moduli_along_x_y_z_GPa": [124, 124, 124], "linear_compressibilities_along_x_y_z_per_TPa": [5.34, 5.34, 5.34], "longitudinal_sound_speed_km_per_s": 6.5, "transverse_sound_speed_km_per_s": 4.2, "mean_sound_speed_km_per_s": 4.61, "debye_temperature_K": 526, "minimum_lattice_thermal_conductivity_W_per_m_K": 1.2}, "structure": {"cell": {"a": 5.968}, "sites": [["Li", "4a", 0, 0, 0], ["Al", "4b", 0.5, 0.5, 0.5], ["Ge", "4c", 0.25, 0.25, 0.25]], "relaxed_in": "r²SCAN", "starting_structure": "a measured one from the Crystallography Open Database"}, "ground_state": {"method": "r²SCAN", "program": "dft", "energy_above_hull_meV_per_atom": 0, "magnetic_order": "none"}, "notes_on_the_results": {"notes": ["The remaining notes are on the crystal's structure and ground state.", "Learned potentials relaxed some other structures of this formula and put them higher, and DFT didn't calculate them, so one may still be lower.", "In r²SCAN, a gap as narrow as this crystal's is often half the real one, or less."]}, "run_times": {"this_property": ["r²SCAN relaxation in a fixed cell for the elastic constants, 2 runs (3 atoms, 18×18×18 k-mesh, 3 steps): 22 to 48 s each on 16 vCPUs (AMD EPYC)."]}}